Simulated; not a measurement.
{"formula": "Ca3Pt3Al8", "space_group": "C2/m", "property": "optical response and colour of a metal", "method": {"name": "r²SCAN", "program": "dft", "known_error": "In our tests on 21 metals, its reflectance near 633 nm missed the measured one by 4 percentage points in the median, but by 19 to 28 in copper, TiN and AuAl₂, and in an earlier test by 38 in VN."}, "notes": ["The spectrum is that of independent particles, without local fields or spin–orbit coupling. The free electrons' damping isn't calculated, but taken as 0.1 eV. The transitions between bands are smeared by 0.1 eV, and their lifetimes, which would smooth peaks and dips, are left out.", "A reflectance is a flat surface's at normal incidence, and the colour is that of its mirror reflection in daylight. They and ε are means over polarisations. The film is free-standing and has that mean ε, and the sunlight is AM1.5G. The sphere is far smaller than the wavelength, and a value for a range is a mean over photon energy. The dip is the lowest clear local minimum from 390 to 750 nm, and its place is only rough.", "The lowest plasmon is taken as the first energy at which ε₁ rises through zero with an ε₂ under 2, or under 5 if that zero is sharp. The strongest peak of energy loss can lie far higher. Over 8 eV ε₁ often grazes zero, so the plasmon can be many eV wide, and another zero could have counted. Its energy hasn't been tested against measurement."], "values": {"unscreened_plasma_energy_of_free_electrons_eV": 3.61, "least_unscreened_plasma_energy_over_polarisations_eV": 2.31, "polarisation_of_plasmon_and_onset": "in the direction in which the crystal conducts best", "lowest_plasmon_eV": 14.79, "interband_onset_eV": null, "reflectance_percent": {"450 nm": 51, "550 nm": 58, "633 nm": 59, "650 nm": 59}, "permittivity_at_633_nm": {"ε1": -3.9, "ε2": 22}, "dip_in_reflectance": {"wavelength_nm": 420, "reflectance_percent": 47}, "interband_ε2": {"0.5 eV": 49, "0.75 eV": 44, "1 eV": 41, "1.25 eV": 35, "1.5 eV": 31, "2 eV": 22, "3 eV": 12, "5 eV": 6.2}, "plasmonic_quality_−ε1/ε2_at_633_nm": 0.17, "colour_CIELAB": {"L*": 81, "a*": -2, "b*": 7, "C*": 7}, "sunlight_absorbed_by_an_opaque_piece_percent": 39, "daylight_through_a_10_nm_film_percent": 23, "width_of_hyperbolic_range_eV": 0.0, "absorption_of_a_small_sphere_in_water_um2_per_um3": {"400 to 700 nm": 17, "700 to 1350 nm": 4.5}, "mean_interband_ε2_from_800_to_2500_nm": 40}, "structure": {"cell": {"a": 15.752, "b": 4.42, "c": 9.008, "beta": 123.91}, "sites": [["Ca", "2a", 0, 0, 0], ["Ca", "4i", 0.2858, 0, 0.2949], ["Pt", "2c", 0, 0, 0.5], ["Pt", "4i", 0.3426, 0, 0.9994], ["Al", "4i", 0.1331, 0, 0.423], ["Al", "4i", 0.1457, 0, 0.8524], ["Al", "4i", 0.3467, 0, 0.7219], ["Al", "4i", 0.4937, 0, 0.3269]], "relaxed_in": "r²SCAN", "starting_structure": "a calculated one from the Alexandria database"}, "ground_state": {"method": "r²SCAN", "program": "dft", "energy_above_hull_meV_per_atom": 85, "magnetic_order": "none"}, "notes_on_the_results": {"notes": ["The free electrons' plasma energy is 3.61 eV (4.8 along b, 3.3 at 45° from c and 2.3 at 11° from a). The plasmon is given for light polarised in the direction in which the crystal conducts best. With the transitions between bands, the lowest plasmon lies at 14.79 eV, where that polarisation's ε₁ rises through zero and ε₂, with the free electrons' part, is 0.63.", "For light polarised in the direction in which the crystal conducts best, the ε₂ of the transitions between bands is already over 1 at 0.3 eV, the lowest energy that is looked at, so no onset is given. A clear window, in which it stays under 1 just above the plasmon, is looked for only where the plasmon lies under 5 eV.", "At 633 nm, depending on the polarisation, the reflectance runs from 58 to 61%, a contrast of 4 points by the unrounded values.", "The absorption of a small sphere of it in water has no strong, clear peak between 0.5 and 5 eV, but rises to 86 μm² per μm³ by 5 eV. The sphere's plasmon needs ε₁ near −3.5 and a small ε₂.", "From 0.3 eV, the lowest energy that is looked at, to 1.52 eV, ε₁ is negative for one polarisation and positive for another, and that is the widest of several such stretches. But to count as hyperbolic it has to be larger in size than ε₂ in both, and no such range is 0.05 eV wide. Within that stretch it comes nearest at 0.62 eV, where ε is −31 + 54i along b and 23 + 43i at 4° from a."]}, "run_times": {"this_property": ["r²SCAN single point with independent-particle optics (14 atoms, 240 k-points, 120-point k-mesh for the optics, 162 bands, k·p interpolation between the k-points): 42 s on 16 vCPUs (AMD EPYC)."]}}